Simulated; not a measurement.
{"formula": "TaON", "space_group": "P2_1/c", "property": "core-level binding energy in X-ray photoemission", "of": {"line": "O 1s"}, "method": {"name": "HSE06 without the valence electrons' spin–orbit coupling, with a core electron taken out of one atom in a supercell of 72 atoms, and the valence electrons relaxed (ΔSCF)", "program": "our DFT code", "known_error": "In our tests without moments, this calculation in HSE06 missed 25 measured lines of B to Ti by 0.45 eV on average, mostly on the low side."}, "notes": ["The hole leaves the supercell charged. Our DFT code adds 0.28 eV for its periodic images, with the electrons' permittivity of 7.1 to 8.7 that it gives in r²SCAN.", "Counted from the valence band's top, an energy tells as much of that top as of the atom's charge, and a spectrum that is counted from the Fermi level would lie higher.", "The energies are the calculation's own, with no measured line to set their scale. In the supercell, our DFT code's search for a lower state of the electrons was off. Satellites, vibrations and surfaces are left out.", "The remaining notes are on the crystal's structure and ground state.", "The gap in r²SCAN is typically 20 to 30% too narrow, by our tests."], "caution": "The crystal's structure or ground state is in some doubt; see the notes after the results.", "values": {"binding_energy_from_the_valence_band_top_eV": 527.45, "counted_from": "the valence band's top"}, "structure": {"cell": {"a": 4.972, "b": 5.035, "c": 5.186, "beta": 99.64}, "sites": [["Ta", "4e", 0.207, 0.0453, 0.2839], ["O", "4e", 0.4378, 0.1742, 0.653], ["N", "4e", 0.0557, 0.744, 0.5211]], "relaxed_in": "r²SCAN", "starting_structure": "a measured one from the Crystallography Open Database"}, "ground_state": {"method": "r²SCAN", "program": "our DFT code", "energy_above_hull_meV_per_atom": 0, "magnetic_order": "none"}, "notes_on_the_results": {"notes": ["The same calculation in plain r²SCAN gives 528.65 eV. Part of that difference is the core's own, and alike in all of the element's crystals.", "The remaining notes are on the crystal's structure and ground state.", "Only estimates put some other structures of this formula higher, so one may still be lower. They rest partly on a stored DFT result in ABINIT's r²SCAN, shifted by a fit to the scale of our DFT code's r²SCAN, and partly on a structure that a learned potential relaxed, and DFT didn't."]}, "run_times": {"this_property": ["Our DFT code, HSE06 single point (12 atoms, 54 k-points): 8 s on 16 vCPUs (AMD EPYC).", "Our DFT code, r²SCAN DFPT permittivity and Born charges with their ground state (12 atoms, 144 k-points, further k-points of its own for the field's response): 12 s on 16 vCPUs (AMD EPYC).", "pydefect, image-charge correction: 2 s on 4 vCPUs (Intel Xeon).", "Our DFT code, HSE06 ΔSCF core-level binding energy from a ground state and a spin-polarised core-hole run (72 atoms, 9 k-points): 15 min on 32 vCPUs (AMD EPYC).", "Our DFT code, r²SCAN single point (12 atoms, 54 k-points): 9 s on 4 vCPUs (AMD EPYC).", "Our DFT code, r²SCAN ΔSCF core-level binding energy from a ground state and a spin-polarised core-hole run (72 atoms, 9 k-points): 76 s on 16 vCPUs (AMD EPYC).", "Together these used 8.3 vCPU-hours."]}}